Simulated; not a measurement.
{"formula": "Ba2Nb5O9", "space_group": "P4/mmm", "property": "vacancy", "of": {"defect": "O vacancy", "site": ["O", "2h", 0.5, 0.5, 0.1607], "charge": 0}, "method": {"name": "r²SCAN supercell, relaxed in a fixed cell", "program": "dft", "known_error": "In 25 pure metals the vacancy's energy was 0.3 eV from the measured one on average and up to 1.1 eV off, and O's in twelve oxides 0.8 eV and up to 1.9; no alloy or metallic compound was checked, and of magnetic compounds only two oxides, whose O vacancies were 0.3 and 0.9 eV too high."}, "notes": ["It is in a supercell of 80 atoms that repeats every 9.3 Å.", "In the compound the chemical potential of O is at most its element's, and wherever it is lower, the vacancy costs less by as much.", "An element's sites are numbered in the order in which the structure lists them."], "structure": {"cell": {"a": 4.179, "c": 12.246}, "sites": [["Ba", "2g", 0, 0, 0.1682], ["Nb", "1c", 0.5, 0.5, 0], ["Nb", "2e", 0, 0.5, 0.5], ["Nb", "2h", 0.5, 0.5, 0.337], ["O", "1b", 0, 0, 0.5], ["O", "2f", 0, 0.5, 0], ["O", "2h", 0.5, 0.5, 0.1607], ["O", "4i", 0, 0.5, 0.3273]], "relaxed_in": "r²SCAN", "starting_structure": "a measured one from the Crystallography Open Database"}, "values": {"formation_energy_with_its_atom_put_in_its_element_eV": 6.43, "the_same_with_no_atom_moved_eV": 6.55, "element_as": "O₂ molecules", "change_of_net_moment_muB": 0.0}, "ground_state": {"method": "r²SCAN", "program": "dft", "energy_above_hull_meV_per_atom": 0, "magnetic_order": "none"}, "notes_on_the_results": {"notes": ["Of the sites that DFT relaxed, the cheapest is O3.", "Relaxing moves the nearest atoms: 2 Nb by 0.01 Å outwards on average.", "A learned potential (PET-OMat) gave DFT its first guesses, and found no other low minimum by pushing the atoms around this vacancy. Also relaxed: O2, 0.19 eV higher (its largest move is Nb's 0.07 Å); O1, 0.19 eV higher (its largest move is O's 0.01 Å); O4, 0.21 eV higher (its largest move is O's 0.04 Å)."]}, "run_times": {"this_property": ["The learned potential PET-OMat, relaxations of a supercell with a vacancy (79 atoms, 4 defect positions): 38 s on 16 vCPUs (Intel Xeon).", "r²SCAN relaxation in a fixed cell, 5 runs (18 k-points): from 4.2 min (79 atoms, 7 steps) to 11 min (79 atoms, 6 steps) on 16 vCPUs, summing to 32 min.", "r²SCAN single point, 14 runs: from 27 s (16 atoms, 720 k-points) to 11 min (79 atoms, 144 k-points) on 16 vCPUs, summing to 48 min.", "r²SCAN single point (16 atoms, 90 k-points): 21 s on 4 vCPUs (AMD EPYC).", "Together these used 22 vCPU-hours.", "Its runs, timed or not, include those on the perfect crystal, but not any shared ones behind its element's energy."]}}